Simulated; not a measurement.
{"subject": "β-Ga₂O₃ with Mo on 2.5% of the Ga sites (9.5×10²⁰ cm⁻³)", "series": ["Dopants on 2.5% of the Ga sites of β-Ga₂O₃ (9.5×10²⁰ cm⁻³)", "Mo on Ga in β-Ga₂O₃"], "host": {"name": "β-Ga₂O₃", "space_group": "C2/m", "conventional_vectors_ang": {"a": [12.256, 0.0, 0.005], "b": [0.0, 3.04, 0.0], "c": [-1.389, 0.0, 5.641]}, "about": "Its lattice was relaxed beforehand in our DFT code, with r²SCAN.", "conduction_edge_at": "Γ", "valence_edge_at": "a point 0.70 Å⁻¹ from Γ"}, "cell": {"about": "One neutral dopant in a periodic cell with the undoped lattice, so the dopants form an ordered array, all of them substitutional, with no pairs, clusters or compensating defects. It doesn't show whether so much can be dissolved, or how much of it would be active in a real sample. In particular, one neutral dopant can't form a negative DX centre by taking another's electron.", "formula": "Ga39O60Mo", "nearest_dopants_apart_ang": 10.6, "vectors_ang": [[4.74, 7.599, 5.643], [-4.74, 7.599, -5.643], [-2.777, 0.0, 11.282]]}, "structure": {"method": "r²SCAN in VASP 6.6.1 (our patched build), on a k-mesh of 3×3×3, through Γ, with our own optimiser. PBEsol first relaxed 9 starts with no symmetry in a cell of 60 atoms: the dopant on each of the 2 distinct sites, and on the best one or two, with its neighbours moved out or in, with a bond broken in either of two ways, and shaken. r²SCAN then relaxed the lowest few there, each with the symmetry that it nearly had, and the best once more with no symmetry and a bond stretched. That search was repeated in a cell of 30 atoms, where free electrons cost more, and its best form, if new, was tried too. The lowest, and up to five others that might be lower at this concentration, were then relaxed in this cell. A form with less symmetry is taken only if it's lower by about 0.03 eV. In r²SCAN, a dopant whose valence differs from the replaced atom's began with a moment, and unless one is given lost it, or was lower without it. A hybrid's own relaxation, which wasn't run, might trap a carrier that this leaves free.", "known_error": "The search can miss a lower form for a dopant with two or more spare electrons. ", "site": "Ga 4i, beside 6 O", "point_group": "m", "keeps_the_site's_symmetry": true, "dopant's_move_ang": 0.03, "bonds_ang": ["O 2.066", "O 2.073", "O 2.073", "O 2.103", "O 2.137", "O 2.137"], "moment_bohr_magnetons": 3.0, "the_replaced_atom's_bonds_ang": ["O 1.938", "O 1.945", "O 1.945", "O 2.012", "O 2.073", "O 2.073"], "atoms_near_the_dopant_ang": ["Mo 0.000 0.000 0.000", "O 2.019 0.000 0.439", "O -0.393 1.624 1.229", "O -0.393 -1.623 1.229", "O -1.979 0.000 -0.711", "O 0.152 1.606 -1.402", "O 0.152 -1.606 -1.402", "Ga 0.003 3.083 0.030", "Ga 0.003 -3.083 0.030", "Ga -1.745 1.536 -2.085", "Ga -1.745 -1.536 -2.085", "Ga -3.259 0.000 0.646", "Ga 0.115 1.534 2.983", "Ga 0.115 -1.533 2.983", "Ga 2.959 -1.545 0.678", "Ga 2.959 1.545 0.678", "O 1.104 0.000 3.236", "O 2.473 0.000 -2.362", "Ga 1.502 1.532 -2.690", "Ga 1.502 -1.532 -2.690", "O -1.350 0.000 -3.221", "O 1.918 -3.034 0.366", "O 1.918 3.034 0.366", "O -2.748 0.000 2.409", "O -1.900 3.051 -0.666", "O -1.900 -3.051 -0.666"]}, "lattice_strain": {"method": "r²SCAN in VASP 6.6.1 (our patched build): the doped cell's stress, less the undoped cell's and corrected for the plane waves' cutoff and the forces left on its atoms, over the host's stiffness. This is the strain that would free the cell, to first order, averaged over the dopant's orientations. It includes the free carriers' own effect. The bands below are at the undoped lattice, and the gap's further change is the undoped host's under this strain, in r²SCAN.", "known_error": "Against measured lattices, for 17 dopants in Si, Ge, diamond, GaAs, GaSb and two oxides, the median error in the strain over the dopants' density was 0.25 Å³, or 9%, with every sign right, which passed our check. In those oxides, Nb's in SrTiO₃ was 1% too large, and Sn's in In₂O₃ 37% too small. It has no layered host.", "mean_linear_strain_percent": 0.228, "by_axis_percent": {"along a": 0.249, "along b": 0.291, "normal to a and b": 0.142}, "linear_strain_over_the_dopants'_density_ang3": 2.39, "gap's_further_change_eV": -0.053}, "bands": {"method": "Each method is a self-consistent run in VASP 6.6.1 (our patched build) on the structure above, with a Gaussian smearing of 0.08 eV and no spin–orbit coupling. Our own script unfolds its orbitals by projecting them on the host's Bloch states. A doped cell's band edge is where most of the weight of the host's edge state has gone, so the dopant's own states may lie in the gap beyond it. Where the dopant splits degenerate states, an edge or valley is the mean of those that fold onto one k-point of the cell. Changes are from the same cell with no dopant, and an edge's own shift is against the mean potential at the cores of the host's atoms beyond the dopant's neighbours. A share on an atom is that of the weight within all the atoms' spheres. Carriers count as free where over half of their orbital (or 35%, if that gives a whole number of them) lies on the host's few states nearest the edge, or nearly all on its nearest dozen, and the edge itself holds some. Two filled orbitals that share one such state evenly count as one. The plane waves reach 430 eV, with the PAW files Ga_d_GW, Mo_sv and O_GW. The array folds host states near the conduction edge onto each other, and the dopant's self-consistent potential mixes them. The scattering potential is the root-mean-square matrix element between those that first become nearly level, about 1.19 eV from the edge and 0.67 Å⁻¹ apart, times the cell's volume. Where a second band is nearly level at the same wavevector, the mean includes the element with it too, which may be zero by symmetry. In the Born approximation the rate of scattering between them goes as its square. It isn't a mobility, and says nothing of scattering between other states. It's left out where the dopant mixes them strongly with further levels. Levels are from the doped cell's valence edge, and their ranges are over the k-points that were run. The dopant's own are the states with over a quarter of their weight on it, within the energies that were looked at.", "known_error": "Which of a dopant's carriers are bound, and its own levels, weren't checked against measurements, and one dopant in a cell can't be a mixture of charge states. Mo on 6.25% of In₂O₃'s In sites has no free electrons here in HSE06, though measured Mo-doped films have 2 to 5×10²⁰ cm⁻³. In our tests on F in ZnO and Al in Si, a cutoff of 620 eV with finer grids moved the meta-GGAs' change of gap, Fermi level and mass by at most 1%. For Al in 54 atoms of Si, a finer k-mesh moved HSE06's by 3%, 1% and under 1%. The array's shape matters. For 147 dopants in two shapes of cell, scaled to one concentration, r²SCAN's change of gap differed by a median of 0.012 eV (28% of it), and for one in ten by over 0.04 eV, or more than its own size. ", "r²SCAN, a meta-GGA": {"k_mesh": "3×3×3, through Γ", "spin": "It was started with a moment, and the array's moments are all parallel. An edge's level is the two spins' mean.", "outcome": "It gives no free carriers.", "moment_bohr_magnetons": {"cell": 3.0, "in_the_dopant's_sphere": 2.51, "in_its_neighbours'": 0.12}, "undoped_gap_eV": 2.964, "gap_change_eV": 0.101, "conduction_edge": {"shift_eV": 0.082, "weight_kept_percent": 96, "on_the_dopant_percent": 1.4, "minority_spin_over_majority_eV": 0.009}, "valence_edge": {"shift_eV": -0.019, "weight_kept_percent": 99, "on_the_dopant_percent": 0.1, "minority_spin_over_majority_eV": 0.013}, "gap_between_the_cell's_filled_and_empty_bands_at_the_k_points_run_eV": 0.359, "conduction_band_at_the_level_that_one_electron_for_each_dopant_would_reach": {"slope_over_the_undoped_band's": 0.99, "with_only_the_seven_nearest_put_down_to_the_array": 0.99, "with_the_array's_own_slowing": 0.98, "weight_kept_percent": 98, "on_the_dopant_percent": 0.6, "mostly_in_its_shell": "d", "on_the_replaced_atom_when_undoped_percent": 1.3}, "scattering_potential_for_electrons_eV_ang3": 32.0, "impurity_bands_in_the_gap": [{"spin": "majority", "mean_eV": 2.3, "range_eV": [2.28, 2.3], "filled_percent": 100, "on_the_dopant_percent": 82, "on_its_neighbours_percent": 9, "can_hold_electrons": 1}, {"spin": "majority", "mean_eV": 2.66, "range_eV": [2.62, 2.7], "filled_percent": 100, "on_the_dopant_percent": 79, "on_its_neighbours_percent": 14, "can_hold_electrons": 2}], "dopant's_own_levels": [{"shell": "d", "lies": "in the gap", "spin": "majority", "mean_eV": 2.3, "range_eV": [2.28, 2.3], "filled_percent": 100, "on_the_dopant_percent": 82}, {"shell": "d", "lies": "in the gap", "spin": "majority", "mean_eV": 2.66, "range_eV": [2.62, 2.7], "filled_percent": 100, "on_the_dopant_percent": 79}, {"shell": "d", "lies": "in the conduction band", "spin": "minority", "mean_eV": 5.49, "range_eV": [5.21, 5.78], "filled_percent": 0, "on_the_dopant_percent": 66}], "energies_looked_at_eV": [-1.2, 6.6], "notes": ["The cell's own gap is narrower than that between these edges, since other states lie between them."]}, "TASK, a meta-GGA made for band gaps": {"k_mesh": "3×3×3, through Γ", "spin": "It was started with a moment, and the array's moments are all parallel. An edge's level is the two spins' mean.", "outcome": "It gives no free carriers.", "moment_bohr_magnetons": {"cell": 3.0, "in_the_dopant's_sphere": 2.64, "in_its_neighbours'": -0.02}, "undoped_gap_eV": 4.059, "gap_change_eV": 0.097, "conduction_edge": {"shift_eV": 0.077, "weight_kept_percent": 98, "on_the_dopant_percent": 0.5, "minority_spin_over_majority_eV": 0.026}, "valence_edge": {"shift_eV": -0.02, "weight_kept_percent": 99, "on_the_dopant_percent": 0.1, "minority_spin_over_majority_eV": 0.008}, "gap_between_the_cell's_filled_and_empty_bands_at_the_k_points_run_eV": 1.266, "conduction_band_at_the_level_that_one_electron_for_each_dopant_would_reach": {"slope_over_the_undoped_band's": 0.99, "with_only_the_seven_nearest_put_down_to_the_array": 0.99, "with_the_array's_own_slowing": 0.98, "weight_kept_percent": 98, "on_the_dopant_percent": 0.5, "on_the_replaced_atom_when_undoped_percent": 1.3}, "scattering_potential_for_electrons_eV_ang3": 35.0, "impurity_bands_in_the_gap": [{"spin": "majority", "mean_eV": 2.48, "range_eV": [2.47, 2.49], "filled_percent": 100, "on_the_dopant_percent": 82, "on_its_neighbours_percent": 10, "can_hold_electrons": 1}, {"spin": "majority", "mean_eV": 2.86, "range_eV": [2.85, 2.88], "filled_percent": 100, "on_the_dopant_percent": 79, "on_its_neighbours_percent": 15, "can_hold_electrons": 2}], "dopant's_own_levels": [{"shell": "d", "lies": "in the gap", "spin": "majority", "mean_eV": 2.48, "range_eV": [2.47, 2.49], "filled_percent": 100, "on_the_dopant_percent": 82}, {"shell": "d", "lies": "in the gap", "spin": "majority", "mean_eV": 2.86, "range_eV": [2.85, 2.88], "filled_percent": 100, "on_the_dopant_percent": 79}, {"shell": "d", "lies": "in the conduction band", "spin": "minority", "mean_eV": 6.43, "range_eV": [6.17, 6.75], "filled_percent": 0, "on_the_dopant_percent": 71}, {"shell": "d", "lies": "in the conduction band", "spin": "majority", "mean_eV": 6.73, "range_eV": [6.52, 7.1], "filled_percent": 0, "on_the_dopant_percent": 45}], "energies_looked_at_eV": [-1.2, 7.7], "notes": ["The cell's own gap is narrower than that between these edges, since other states lie between them."]}, "LAK, a meta-GGA made for gaps and bonding": {"k_mesh": "3×3×3, through Γ", "spin": "It was started with a moment, and the array's moments are all parallel. An edge's level is the two spins' mean.", "outcome": "It gives no free carriers.", "moment_bohr_magnetons": {"cell": 3.0, "in_the_dopant's_sphere": 2.54, "in_its_neighbours'": 0.13}, "undoped_gap_eV": 3.245, "gap_change_eV": 0.101, "conduction_edge": {"shift_eV": 0.082, "weight_kept_percent": 97, "on_the_dopant_percent": 0.7, "minority_spin_over_majority_eV": 0.012}, "valence_edge": {"shift_eV": -0.019, "weight_kept_percent": 99, "on_the_dopant_percent": 0.1, "minority_spin_over_majority_eV": 0.013}, "gap_between_the_cell's_filled_and_empty_bands_at_the_k_points_run_eV": 0.73, "conduction_band_at_the_level_that_one_electron_for_each_dopant_would_reach": {"slope_over_the_undoped_band's": 0.99, "with_only_the_seven_nearest_put_down_to_the_array": 0.99, "with_the_array's_own_slowing": 0.98, "weight_kept_percent": 98, "on_the_dopant_percent": 0.6, "mostly_in_its_shell": "d", "on_the_replaced_atom_when_undoped_percent": 1.3}, "scattering_potential_for_electrons_eV_ang3": 32.0, "impurity_bands_in_the_gap": [{"spin": "majority", "mean_eV": 2.21, "range_eV": [2.2, 2.22], "filled_percent": 100, "on_the_dopant_percent": 82, "on_its_neighbours_percent": 9, "can_hold_electrons": 1}, {"spin": "majority", "mean_eV": 2.57, "range_eV": [2.53, 2.61], "filled_percent": 100, "on_the_dopant_percent": 79, "on_its_neighbours_percent": 14, "can_hold_electrons": 2}], "dopant's_own_levels": [{"shell": "d", "lies": "in the gap", "spin": "majority", "mean_eV": 2.21, "range_eV": [2.2, 2.22], "filled_percent": 100, "on_the_dopant_percent": 82}, {"shell": "d", "lies": "in the gap", "spin": "majority", "mean_eV": 2.57, "range_eV": [2.53, 2.61], "filled_percent": 100, "on_the_dopant_percent": 79}, {"shell": "d", "lies": "in the conduction band", "spin": "minority", "mean_eV": 5.76, "range_eV": [5.48, 6.04], "filled_percent": 0, "on_the_dopant_percent": 68}, {"shell": "d", "lies": "in the conduction band", "spin": "majority", "mean_eV": 6.57, "range_eV": [6.41, 6.88], "filled_percent": 0, "on_the_dopant_percent": 32}], "energies_looked_at_eV": [-1.2, 6.8], "notes": ["The cell's own gap is narrower than that between these edges, since other states lie between them."]}, "no_result": {"HSE06": "It wasn't run in this cell."}, "agreement": "The methods agree on the number of free carriers. At the undoped lattice the gap widens in r²SCAN, TASK and LAK."}, "run_times": ["PBEsol relaxation of a doped cell in VASP, 19 runs (30 to 60 atoms): 86 to 2,227 s each on 8 vCPUs (AMD EPYC, Intel Xeon).", "r²SCAN relaxation of a doped cell in VASP, 10 runs (30 to 100 atoms): 961 to 12,321 s each on 32 vCPUs (AMD EPYC).", "r²SCAN bands of the doped cell in VASP (100 atoms): 2,142 s on 32 vCPUs (AMD EPYC).", "r²SCAN bands of the undoped cell in VASP (100 atoms): 1,295 s on 32 vCPUs (AMD EPYC).", "TASK bands of the doped cell in VASP (100 atoms): 1,559 s on 32 vCPUs (AMD EPYC).", "TASK bands of the undoped cell in VASP (100 atoms): 990 s on 32 vCPUs (AMD EPYC).", "LAK bands of the doped cell in VASP (100 atoms): 1,971 s on 32 vCPUs (AMD EPYC).", "LAK bands of the undoped cell in VASP (100 atoms): 1,536 s on 32 vCPUs (AMD EPYC).", "r²SCAN stress of the doped cell in VASP (100 atoms): 3,143 s on 32 vCPUs (AMD EPYC).", "r²SCAN stress of the undoped cell in VASP (100 atoms): 1,698 s on 32 vCPUs (AMD EPYC)."]}